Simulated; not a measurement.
{"formula": "Pd6Cu2Au", "space_group": "Fmmm", "property": "plasma frequency and Fermi velocity", "method": {"name": "r²SCAN", "program": "The DFT code and BoltzTraP2 26.3.1", "known_error": "In our tests on 28 metals, its plasma frequencies missed the measured ones by 13% in the median and were mostly too high, most of all in the magnets Fe and FeSn, at 1.7 and 2.6 times the measured."}, "notes": ["BoltzTraP2 interpolated the bands from 14450 irreducible k-points. The sums over the Fermi surface are at 300 K, without spin–orbit coupling. The plasma frequency is Drude's, unscreened. All electrons are taken to have one mean free path λ, which isn't calculated. Correlations that make electrons heavier are left out."], "values": {"plasma_frequency_eV": 5.81, "rms_fermi_velocity_1e5_m_per_s": 4.67, "resistivity_times_mean_free_path_1e-16_ohm_m2": 8.49, "lowest_plasma_frequency_eV": 5.54, "highest_plasma_frequency_eV": 6.1, "resistivity_times_mean_free_path_along_best_axis_1e-16_ohm_m2": 7.4, "resistivity_times_mean_free_path_along_worst_axis_1e-16_ohm_m2": 10.3}, "structure": {"cell": {"a": 3.854, "b": 11.616, "c": 11.671}, "sites": [["Pd", "8h", 0, 0.3332, 0], ["Pd", "16m", 0, 0.162, 0.1698], ["Cu", "8i", 0, 0, 0.3307], ["Au", "4a", 0, 0, 0]], "relaxed_in": "r²SCAN", "starting_structure": "a calculated one from the Alexandria database"}, "ground_state": {"method": "r²SCAN", "program": "dft", "energy_above_hull_meV_per_atom": 14, "magnetic_order": "none"}, "notes_on_the_results": {"notes": ["The plasma frequency is 6.10 eV along a, 5.78 along c and 5.54 along b, with a root mean square of 5.81. On their own k-mesh, these sums have 0.86 states per eV and atom at the Fermi level.", "The resistivity times λ is 7.40 × 10⁻¹⁶ Ω m² along a, 8.25 along c and 10.3 along b, with a harmonic mean of 8.49."]}, "run_times": {"this_property": ["r²SCAN single point with band energies (9 atoms, 375 k-points, bands at 121 k-points): 27 s on 4 vCPUs (AMD EPYC).", "r²SCAN single point with band energies, 31 runs (9 atoms, 375 k-points): from 11 s (bands at 259 k-points) to 23 s (bands at 903 k-points) on 16 vCPUs, summing to 9.7 min.", "BoltzTraP2, band interpolation and Boltzmann transport, 4 runs (9 atoms, 10 bands): from 14 s (121 irreducible k-points) to 29 s (1,781 irreducible k-points) on 4 vCPUs (AMD EPYC), summing to 74 s.", "BoltzTraP2, band interpolation and Boltzmann transport, 2 runs (9 atoms, 10 bands): 84 s (5,040 irreducible k-points) and 17 min (14,450 irreducible k-points) on 32 vCPUs (Intel Xeon).", "Together these used 12 vCPU-hours."]}}